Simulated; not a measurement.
{"material": "amorphous C₇₄H₂₆ at 2.630 g/cm³", "nominal_atomic_percent": {"C": 74.0, "H": 26.0}, "how_its_cells_were_made": "Learned potentials (NEPs) cooled 6 melts of about 123 atoms (starting temperature 4000 K) at 8.8 to 140 K/ps, at the stated density. Of several coolings of each, the amorphous one of lowest energy was annealed by the learned potential PET-MAD. The amorphous ones were 6 from NEP89. VASP, in r²SCAN+rVV10 without spin, then relaxed each glass's atoms at 0 K. Springs hindered gas molecules from forming while it was hot. The density is an input. So fast a quench leaves far more dangling bonds than a real film has, and the composition may really crystallise or unmix.", "cell": "Number 1 of 6. One cell's values scatter about the glass's.", "atoms_in_the_cell": {"C": 91, "H": 32}, "structure": {"method": "A learned potential's quench, last relaxed in r²SCAN+rVV10 by our DFT code.", "cubic_cell_side_angstrom": 8.923, "positions_angstrom": {"C": [[6.66, 1.39, 3.95], [0.32, 5.6, 8.67], [3.08, 2.95, 4.69], [7.5, 1.43, 7.96], [2.51, 6.92, 5.38], [3.42, 5.41, 8.81], [3.13, 5.74, 1.32], [0.43, 2.15, 2.26], [3.68, 2.17, 5.77], [3.12, 8.46, 1.51], [4.06, 2.63, 6.98], [6.28, 8.92, 3.75], [7.74, 2.99, 5.14], [1.86, 1.97, 8.66], [7.25, 8.58, 2.58], [1.38, 3.13, 8.03], [2.06, 0.02, 2.5], [1.81, 8.69, 7.61], [4.49, 8.74, 1.98], [8.89, 1.43, 7.32], [4.8, 0.44, 7.67], [7.93, 4.12, 2.04], [5.35, 8.45, 8.69], [6.1, 2.34, 2.97], [2.04, 2.19, 3.96], [0.21, 0.21, 0.54], [8.91, 0.49, 4.39], [7.17, 7.08, 2.19], [0.13, 7.72, 4.79], [4.41, 5.66, 2.18], [5.29, 7.84, 5.78], [8.48, 6.4, 2.65], [3.46, 6.28, 6.45], [3.82, 0.47, 4.14], [6.01, 4.22, 6.58], [8.58, 5.08, 5.76], [3.21, 1.94, 0.11], [4.84, 5.22, 4.82], [2.68, 6.03, 7.74], [5.71, 4.18, 4.26], [0.65, 0.63, 1.98], [6.59, 8.2, 5.11], [4.84, 3.64, 0.7], [4.05, 0.87, 5.46], [2.66, 6.46, 3.96], [6.78, 2.09, 1.69], [1.12, 4.41, 3.19], [0.44, 2.84, 7.08], [2.07, 5.05, 4.0], [0.39, 7.42, 3.27], [4.8, 0.02, 3.34], [6.87, 7.99, 8.64], [4.77, 0.13, 6.33], [1.0, 0.83, 8.28], [3.67, 2.82, 1.13], [7.82, 1.57, 4.63], [4.49, 4.04, 7.07], [6.3, 3.1, 0.62], [8.13, 2.76, 1.96], [7.67, 7.21, 5.14], [5.44, 3.49, 3.06], [7.23, 2.85, 8.42], [6.91, 6.86, 0.73], [2.44, 7.06, 1.53], [7.36, 5.98, 5.55], [4.19, 6.1, 3.66], [1.38, 1.03, 4.65], [1.87, 7.39, 2.92], [0.96, 7.54, 7.11], [8.85, 5.07, 2.57], [5.42, 0.12, 1.09], [1.21, 2.95, 3.06], [2.6, 4.26, 5.17], [7.75, 5.28, 8.12], [5.06, 6.66, 6.62], [5.25, 4.42, 1.93], [6.92, 5.57, 0.36], [6.71, 4.47, 1.31], [7.61, 0.35, 0.17], [1.35, 6.28, 7.81], [8.71, 8.82, 2.97], [6.79, 0.61, 1.4], [7.29, 3.98, 7.41], [8.38, 3.68, 6.33], [3.76, 4.88, 5.88], [5.91, 5.62, 5.93], [2.48, 0.78, 3.66], [6.26, 3.35, 5.36], [1.27, 7.37, 5.68], [4.19, 1.62, 8.0], [4.35, 4.5, 8.49]], "H": [[8.08, 3.55, 4.27], [8.18, 3.04, 0.01], [0.36, 5.6, 6.37], [3.97, 2.18, 1.97], [5.72, 2.42, 5.46], [1.94, 4.04, 8.06], [2.38, 0.2, 6.8], [0.07, 6.32, 0.52], [1.67, 0.98, 5.68], [1.78, 4.1, 5.86], [2.56, 8.27, 8.24], [8.83, 7.75, 7.23], [0.73, 4.77, 0.3], [4.71, 7.58, 8.79], [4.98, 6.47, 1.73], [4.62, 7.65, 4.98], [8.82, 0.84, 6.43], [7.0, 0.09, 5.71], [0.38, 8.06, 0.53], [2.87, 3.44, 1.53], [5.29, 6.69, 7.66], [6.57, 4.79, 3.91], [3.06, 0.05, 0.56], [3.83, 3.13, 3.92], [7.59, 6.08, 7.43], [0.14, 5.02, 4.8], [6.38, 6.62, 2.79], [6.77, 1.11, 7.23], [7.13, 7.68, 7.63], [1.66, 7.13, 0.79], [4.7, 7.05, 3.66], [2.39, 5.02, 1.66]]}}, "density": {"method": "It's an input.", "g_per_cm3": 2.63}, "pressure": {"method": "The static pressure at that density, in r²SCAN+rVV10 by our DFT code.", "known_error": "It was within 1.5 GPa of VASP's in 19 films. It depends on the quench, and isn't a prediction of a deposited film's stress.", "caution": "Some of these results are doubtful; see the notes after them.", "gpa": 16.1, "notes_on_the_results": {"caution": ["At this density the quenched network is strongly compressed, so the values below aren't those of a film that is free of stress."]}}, "thermal_conductivity": {"method": "Calculated by the harmonic theory of Allen and Feldman, in r²SCAN+rVV10 without spin, by our plane-wave PAW DFT code. That relaxed the cell's atoms again at its volume, to 0.003 eV/Å, and found its force constants by perturbation theory, at 500 eV and the k-point (¼, ¼, ¼). They were interpolated to 4×4×4 wavevectors, with the long-ranged forces of the Born charges. A mode's diffusivity sums its couplings to the others by the heat flux, and we gave that sum's delta function a Gaussian's standard deviation of 2.9 meV, which is four spacings of the lower half of the modes. The modes have Bose–Einstein statistics, and the structure is frozen at every temperature. Anharmonicity, the long free paths of sound waves, any electrons' heat and a film's interfaces are left out.", "known_error": "It failed its check, and can read far too low. For 17 films of silicon nitride, silicon and carbon at room temperature, it gave a median 0.7 of the measured value, and 0.4 to 1.0 for eight in ten. It told them apart no better than one constant does. Hydrogenated silicon came out at a third of the measured value, and a bulk diamond-like carbon at under a tenth. Three carbon films read 0.8 to 1.5 at room temperature, and 0.4 to 0.9 at 100 K.", "cautions": ["Some of these results are doubtful; see the notes after them."], "at_300_k_w_per_m_k": 1.8, "along_x_y_and_z_at_300_k_w_per_m_k": [1.8, 1.93, 1.66], "by_temperature_w_per_m_k": {"100 K": 0.436, "150 K": 0.809, "200 K": 1.18, "250 K": 1.51, "300 K": 1.8, "400 K": 2.23, "500 K": 2.53, "600 K": 2.73}, "notes_on_the_results": {"cautions": ["In this cell, halving or doubling the Gaussian changes the value at 300 K by 13%.", "In this cell, halving or doubling the Gaussian changes the value at 100 K by 39%."]}}, "dielectric_response": {"method": "Perturbation theory in r²SCAN+rVV10 by our DFT code, on a shifted 2×2×2 mesh, with the ions' part from the harmonic modes at Γ. One soft mode can dominate that part in a cell.", "known_error": "These weren't checked against measurements, and defect levels in a quenched cell's gap can inflate them. In 16 cells the electronic constant was a median 7% above that of a method in VASP, and the static one 11%.", "electronic_dielectric_constant": 7.35, "static_dielectric_constant": 7.7, "mean_born_charges_e": {"C": -0.01, "H": 0.04}}, "run_times": ["r²SCAN+rVV10 relaxation, perturbation theory with a field and Allen–Feldman sums in our DFT code (123 atoms): 417 s on 16 vCPUs (AMD EPYC)."]}